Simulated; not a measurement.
{"material": "amorphous SiO₂/largely crystalline HfO₂ with an oxide layer of 75% Li and 25% V", "family": "dipole layers between amorphous silica and largely crystalline hafnia", "design": {"dopant": "V", "codopant": "Li", "share": 75}, "added_cations_1e14_per_cm2": {"Li": 5.44, "V": 1.81}, "method": "Learned potentials made this structure. NEP89 quenched the two films, and PET-MAD relaxed them, and then, with every mass set to 25 u, melted the middle of the stack at 5000 K, held it at 3200 K for 4.5 ps, cooled it to 1400 K in 9 ps and then to 100 K, and relaxed it. r²SCAN at 500 eV (PAW, Γ point, dipole correction) then relaxed it for up to 12 steps, towards 0.12 eV/Å. Atoms tagged 0 stayed where the potentials put them, and those tagged 2 moved as one body. The undoped stacks' and crystalline oxides' values were calculated beforehand in the DFT code, with the same PAW files. A threshold shift is the vacuum step of a blank, which is the same stack with a layer of HfO₂, less this stack's.", "check_against_measurements": "This method missed its check: for six elements, differences between mean shifts were 0.32 V off, where 0.25 was allowed and predicting no change gives 0.44. That supports a large change's direction, and not its size. The other quantities are unchecked. No measured shift was compared for Li. No measured shift was compared for V.", "limits": "There is no silicon channel, gate metal or fixed charge, and the layer was put at the interface by hand. The potentials have no explicit long-range electrostatics. PET-MAD's energies favour large dipoles more than r²SCAN's do, so it probably exaggerates differences between layers. The slab's free faces can set its gap. The melt's height is fixed by an assumed volume for each oxide, which the added thickness mostly repeats.", "note": "This is one small glass. Its step scatters from glass to glass by 0.6 to 1.2 V, depending on the layer, so only the mean of many is a prediction. A state's shares are as the DFT code divides it among the atoms, and another division would give other shares.", "zero_of_the_shifts": "The blank only adds HfO₂ to HfO₂, which should shift nothing, yet its vacuum step lies 0.26 ± 0.05 V from that of the stack with no layer, for an unknown cause. So the zero of these shifts is unsure by about that much, and those from the blank were mostly more negative than the measured ones.", "threshold_shift_of_all_cells_V": {"mean": -0.813, "standard_error": 0.087, "cells": 126, "mean_from_the_stack_with_no_layer": -0.547}, "r2SCAN": {"vacuum_step_hafnia_less_silica_eV": -1.171, "slab_gap_eV": 2.781, "highest_filled_state_shares": {"Si": 0.02, "O": 0.94, "Hf": 0.02, "Li": 0.02, "V": 0.0}, "lowest_empty_state_shares": {"Si": 0.01, "O": 0.28, "Hf": 0.03, "Li": 0.01, "V": 0.68}, "threshold_shift_V": -0.607, "largest_force_left_eV_per_angstrom": 0.088, "dopants": {"Li": {"effective_coordination_number": 2.92, "oxygen_bond_angstrom": 1.923, "share_of_its_oxygens_on_Si": 0.47, "share_of_its_oxygens_on_Hf": 0.6}, "V": {"effective_coordination_number": 3.72, "oxygen_bond_angstrom": 1.699, "share_of_its_oxygens_on_Si": 0.25, "share_of_its_oxygens_on_Hf": 0.38}}, "Si_O_Si_bridges": 41, "oxygens_on_one_Si": 15, "O_O_bonds": 0}, "structure_from_the_learned_potentials": {"cell_angstrom": [10.5, 10.5, 28.0], "elements": "Si O O Si O O O O O O O O O O Si O O O O Si O Si O Si O O O Si O O Si O Si Si O O O O O Si O O Si Si Si Si Si O O O O O O Si Si O O O Si Si Si Si O O O O O O Si Si O O O O O Hf O O Hf Hf O O O Hf Hf O Hf O Hf O O Hf O O O O O O O O O O Hf Hf O Hf O Hf Hf Hf O O Hf O O O O O O O O Hf O O O O O O Hf O O Hf O Hf Hf O Hf O Hf Hf Hf O O O O O O Li V O Li O Li O Li V Li Li O O", "tags": "0110000011001011011111110101001001100110111010111110011011000011000001101222211212122212221112222212212111211111211122111211212112221111222121221111111111111111", "positions_angstrom": [[5.218, 5.362, 7.991], [3.964, 6.509, 13.327], [8.562, 4.164, 9.887], [4.324, 3.213, 6.102], [1.137, 1.319, 5.918], [6.629, 0.207, 6.12], [0.399, 10.289, 8.072], [4.559, 6.758, 7.432], [2.574, 2.302, 10.53], [5.769, 6.772, 11.536], [2.836, 3.386, 5.46], [2.194, 7.564, 6.648], [0.826, 8.503, 10.079], [7.838, 1.337, 8.238], [1.986, 3.407, 9.39], [10.312, 6.145, 10.014], [4.456, 1.588, 6.231], [8.959, 9.566, 9.434], [7.842, 6.583, 9.447], [7.073, 2.976, 18.0], [5.403, 5.589, 9.562], [4.769, 9.453, 9.279], [4.558, 9.908, 10.829], [6.546, 1.124, 15.468], [0.028, 6.51, 5.5], [1.531, 3.582, 12.772], [10.154, 7.907, 7.653], [0.646, 7.147, 11.002], [5.563, 3.87, 5.226], [4.366, 4.037, 7.525], [4.421, 0.88, 13.638], [4.326, 9.26, 6.28], [7.028, 4.199, 5.928], [9.079, 5.534, 9.135], [10.441, 2.865, 14.895], [3.38, 8.829, 8.644], [7.637, 2.713, 6.136], [5.91, 8.282, 9.328], [6.986, 0.193, 10.54], [1.472, 2.885, 6.197], [4.021, 3.918, 12.127], [6.361, 9.074, 12.704], [5.974, 10.257, 11.702], [0.607, 7.782, 6.33], [2.816, 2.855, 12.058], [0.201, 0.11, 6.451], [0.107, 3.734, 13.509], [4.966, 1.421, 15.04], [10.393, 5.275, 14.043], [6.884, 10.04, 15.381], [5.608, 1.102, 12.535], [1.792, 2.91, 7.788], [9.182, 0.542, 6.139], [6.374, 6.892, 10.058], [9.566, 3.133, 10.661], [9.522, 5.233, 7.549], [9.514, 3.368, 12.312], [3.092, 1.575, 13.021], [10.381, 8.952, 8.885], [7.81, 1.194, 6.636], [5.103, 0.162, 6.672], [3.623, 8.076, 7.219], [2.815, 4.736, 9.724], [9.157, 1.587, 10.451], [5.194, 0.178, 8.28], [0.514, 9.245, 5.616], [6.644, 5.122, 7.223], [0.252, 3.848, 5.724], [9.777, 5.136, 5.962], [8.26, 0.53, 9.612], [0.454, 3.461, 9.948], [8.309, 4.967, 5.24], [3.992, 9.825, 13.684], [5.436, 8.47, 20.949], [5.437, 5.751, 20.765], [1.94, 7.005, 22.346], [1.938, 5.752, 20.765], [7.005, 1.921, 19.278], [8.776, 5.947, 18.583], [5.434, 1.75, 22.338], [7.336, 9.847, 18.991], [3.684, 0.457, 22.703], [3.47, 8.05, 15.477], [7.185, 9.588, 21.235], [0.186, 4.343, 21.252], [1.934, 3.225, 20.956], [3.877, 5.734, 11.396], [7.183, 2.897, 22.772], [8.933, 1.75, 22.341], [8.936, 3.228, 20.96], [0.59, 1.978, 18.02], [5.414, 0.531, 18.662], [8.667, 2.694, 17.603], [7.185, 8.152, 22.769], [1.93, 0.501, 20.752], [8.94, 5.756, 20.771], [8.933, 0.503, 20.752], [1.938, 8.472, 20.948], [5.352, 9.367, 17.421], [0.184, 2.896, 22.774], [5.434, 0.499, 20.751], [6.505, 1.48, 17.079], [3.686, 4.34, 21.245], [2.099, 0.792, 18.652], [0.094, 4.851, 18.951], [5.44, 5.415, 18.566], [3.688, 8.153, 22.767], [2.078, 5.62, 18.503], [5.017, 8.008, 14.061], [0.029, 3.525, 16.889], [7.376, 4.447, 19.125], [3.652, 4.507, 19.186], [5.437, 7.004, 22.348], [5.921, 3.928, 17.33], [6.88, 6.842, 18.194], [1.663, 4.646, 16.84], [7.183, 0.455, 22.708], [3.689, 5.708, 22.72], [3.96, 6.626, 17.937], [9.039, 10.148, 16.952], [9.191, 7.705, 17.778], [3.687, 9.588, 21.231], [9.136, 5.177, 16.655], [2.118, 6.691, 11.408], [7.187, 5.709, 22.725], [0.61, 8.565, 15.236], [8.937, 8.474, 20.957], [0.138, 10.021, 19.06], [8.848, 0.75, 18.624], [5.436, 3.224, 20.953], [0.194, 5.709, 22.728], [1.933, 1.75, 22.339], [8.747, 7.498, 14.895], [3.491, 8.49, 17.402], [7.218, 8.615, 16.924], [10.269, 7.564, 12.322], [0.188, 9.59, 21.233], [0.181, 0.455, 22.708], [8.939, 7.007, 22.353], [0.202, 8.924, 17.215], [7.186, 4.342, 21.25], [2.041, 10.034, 17.046], [3.684, 2.898, 22.769], [0.191, 8.153, 22.767], [9.365, 10.03, 13.605], [6.232, 7.547, 15.524], [1.385, 9.613, 12.967], [2.359, 9.464, 14.788], [0.051, 8.87, 13.563], [3.605, 9.73, 19.168], [7.327, 3.375, 13.557], [1.576, 7.537, 17.962], [2.843, 10.028, 11.918], [7.664, 5.123, 14.213], [2.659, 6.44, 14.708], [8.919, 5.84, 14.932], [9.226, 1.226, 14.557], [7.765, 9.102, 13.978], [7.581, 2.016, 14.687], [3.812, 1.687, 18.424]]}, "structure_after_r2SCAN": {"cell_angstrom": [10.5, 10.5, 28.0], "elements": "Si O O Si O O O O O O O O O O Si O O O O Si O Si O Si O O O Si O O Si O Si Si O O O O O Si O O Si Si Si Si Si O O O O O O Si Si O O O Si Si Si Si O O O O O O Si Si O O O O O Hf O O Hf Hf O O O Hf Hf O Hf O Hf O O Hf O O O O O O O O O O Hf Hf O Hf O Hf Hf Hf O O Hf O O O O O O O O Hf O O O O O O Hf O O Hf O Hf Hf O Hf O Hf Hf Hf O O O O O O Li V O Li O Li O Li V Li Li O O", "tags": "0110000011001011011111110101001001100110111010111110011011000011000001101222211212122212221112222212212111211111211122111211212112221111222121221111111111111111", "positions_angstrom": [[5.218, 5.362, 7.991], [3.976, 6.217, 13.244], [8.577, 4.129, 9.838], [4.324, 3.213, 6.102], [1.137, 1.319, 5.918], [6.629, 0.207, 6.12], [0.399, 10.289, 8.072], [4.559, 6.758, 7.432], [2.595, 2.183, 10.46], [5.753, 6.787, 11.554], [2.836, 3.386, 5.46], [2.194, 7.564, 6.648], [0.88, 8.472, 10.008], [7.838, 1.337, 8.238], [2.012, 3.338, 9.369], [10.358, 6.096, 9.952], [4.456, 1.588, 6.231], [8.966, 9.544, 9.446], [7.863, 6.575, 9.499], [7.307, 2.926, 17.651], [5.434, 5.599, 9.56], [4.775, 9.445, 9.252], [4.554, 9.942, 10.77], [6.721, 1.087, 15.152], [0.028, 6.51, 5.5], [1.666, 3.626, 12.592], [10.154, 7.907, 7.653], [0.721, 7.103, 10.902], [5.563, 3.87, 5.226], [4.366, 4.037, 7.525], [4.473, 0.809, 13.532], [4.326, 9.26, 6.28], [7.028, 4.199, 5.928], [9.086, 5.521, 9.126], [10.612, 2.843, 14.679], [3.38, 8.829, 8.644], [7.637, 2.713, 6.136], [5.917, 8.275, 9.324], [6.974, 0.248, 10.434], [1.472, 2.885, 6.197], [4.193, 3.761, 11.963], [6.454, 9.046, 12.474], [5.995, 10.279, 11.593], [0.607, 7.782, 6.33], [2.923, 2.791, 11.959], [0.201, 0.11, 6.451], [0.241, 3.749, 13.335], [5.087, 1.316, 14.915], [10.521, 5.299, 13.839], [7.127, 10.027, 15.056], [5.637, 1.112, 12.428], [1.792, 2.91, 7.788], [9.182, 0.542, 6.139], [6.389, 6.907, 10.077], [9.601, 3.103, 10.585], [9.522, 5.233, 7.549], [9.593, 3.374, 12.213], [3.124, 1.523, 12.961], [10.381, 8.952, 8.885], [7.81, 1.194, 6.636], [5.103, 0.162, 6.672], [3.623, 8.076, 7.219], [2.864, 4.641, 9.706], [9.222, 1.55, 10.412], [5.194, 0.178, 8.28], [0.514, 9.245, 5.616], [6.644, 5.122, 7.223], [0.252, 3.848, 5.724], [9.777, 5.136, 5.962], [8.29, 0.524, 9.582], [0.487, 3.434, 9.899], [8.309, 4.967, 5.24], [4.102, 9.749, 13.487], [5.652, 8.41, 20.555], [5.653, 5.692, 20.371], [2.155, 6.946, 21.952], [2.154, 5.692, 20.371], [7.218, 1.88, 18.939], [8.96, 5.937, 18.242], [5.65, 1.69, 21.944], [7.549, 9.788, 18.606], [3.9, 0.398, 22.309], [3.548, 7.929, 15.145], [7.401, 9.528, 20.841], [0.402, 4.283, 20.858], [2.149, 3.166, 20.562], [3.907, 5.616, 11.335], [7.398, 2.838, 22.378], [9.149, 1.691, 21.947], [9.152, 3.169, 20.566], [0.892, 1.992, 17.669], [5.631, 0.469, 18.279], [8.913, 2.657, 17.278], [7.401, 8.092, 22.375], [2.145, 0.442, 20.358], [9.156, 5.697, 20.377], [9.148, 0.444, 20.358], [2.154, 8.413, 20.554], [5.559, 9.313, 17.032], [0.4, 2.837, 22.38], [5.65, 0.44, 20.357], [6.793, 1.422, 16.762], [3.902, 4.28, 20.851], [2.342, 0.74, 18.262], [0.315, 4.785, 18.556], [5.639, 5.34, 18.158], [3.903, 8.094, 22.373], [2.305, 5.615, 18.13], [5.066, 7.841, 13.697], [0.264, 3.539, 16.637], [7.57, 4.394, 18.752], [3.864, 4.454, 18.79], [5.653, 6.944, 21.954], [6.162, 3.859, 16.937], [7.089, 6.769, 17.778], [1.877, 4.728, 16.413], [7.398, 0.396, 22.314], [3.905, 5.649, 22.326], [4.172, 6.575, 17.559], [9.294, 10.14, 16.568], [9.423, 7.686, 17.521], [3.903, 9.529, 20.837], [9.286, 5.149, 16.34], [2.188, 6.654, 11.292], [7.403, 5.649, 22.331], [0.742, 8.541, 14.898], [9.153, 8.415, 20.563], [0.357, 10.003, 18.685], [9.035, 0.691, 18.244], [5.652, 3.165, 20.559], [0.41, 5.65, 22.334], [2.148, 1.69, 21.945], [8.795, 7.535, 14.836], [3.706, 8.443, 17.016], [7.418, 8.53, 16.494], [10.304, 7.532, 12.189], [0.404, 9.531, 20.839], [0.397, 0.396, 22.314], [9.155, 6.948, 21.959], [0.408, 8.89, 16.888], [7.402, 4.283, 20.856], [2.251, 9.987, 16.665], [3.9, 2.838, 22.375], [0.407, 8.094, 22.373], [9.465, 10.05, 13.32], [6.287, 7.516, 15.146], [1.496, 9.646, 12.637], [2.483, 9.333, 14.45], [0.176, 8.922, 13.277], [3.828, 9.682, 18.786], [7.479, 3.419, 13.268], [1.797, 7.517, 17.638], [2.821, 10.353, 11.607], [7.795, 5.175, 13.945], [2.795, 6.129, 14.731], [9.04, 5.872, 14.693], [9.352, 1.2, 14.356], [7.884, 9.074, 13.641], [7.69, 2.023, 14.342], [4.048, 1.636, 18.026]]}, "run_times": ["melt and quench of 2 cells with the learned potential PET-MAD, 64 runs (160 atoms): 2,052 to 5,844 s each on 4 vCPUs (AMD EPYC, Intel Xeon).", "r²SCAN relaxation, 127 runs (160 atoms): 99 to 671 s each on 16 vCPUs (AMD EPYC, Intel Xeon).", "HSE06 single point, 4 runs (160 atoms): 463 to 882 s each on 16 vCPUs (AMD EPYC, Intel Xeon)."]}